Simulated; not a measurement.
{"formula": "Au3In", "space_group": "Pmmn", "property": "surface energy and work function", "of": {"face": "(0 0 1)", "termination": "AuIn, with 2 Au at 0.87 Å beneath it as cut"}, "method": {"name": "r²SCAN on a slab", "program": "dft", "known_error": "In our r²SCAN tests, work functions were 0.2 eV too low on average and up to 0.7 (37 faces of 16 crystals), and five elements' mean surface energies within 21% of measurement; compounds' are untested."}, "notes": ["The surface stress is rough: in our test on one face of a metal, it went from 0.8 to 1.9 N/m with the mesh and the thickness.", "The cut breaks 28.2 Au–In (2.93 to 3.02 Å) and 14.1 Au–Au (2.98 Å) bonds per nm², for the two new faces together.", "The slab is bare and stoichiometric. A learned potential (PET-OMat) chose its cut and starting positions, from which r²SCAN relaxed it, with its middle held. A reconstruction may have been missed, and no other thickness was tried.", "The values leave out spin–orbit coupling."], "caution": "The crystal's structure or ground state is in some doubt; see the notes after the results.", "values": {"surface_energy_J_per_m2": 0.64, "work_function_eV": 4.62, "tensile_surface_stress_averaged_over_directions_N_per_m": 2.4, "outer_atoms_move_out_from_slab_middle_A": {"Au": -0.21, "In": -0.08}}, "structure": {"origin_choice": 2, "cell": {"a": 4.729, "b": 6.001, "c": 5.186}, "sites": [["Au", "2a", 0.25, 0.25, 0.1626], ["Au", "4e", 0.25, 0.0017, 0.6658], ["In", "2b", 0.25, 0.75, 0.1702]], "relaxed_in": "r²SCAN", "starting_structure": "a measured one from the Crystallography Open Database", "slab": {"atoms": 24, "thickness_A": 15.6, "surface_cell": {"a": 4.73, "b": 6.0, "gamma": 90.0}}}, "ground_state": {"method": "r²SCAN", "program": "dft", "energy_above_hull_meV_per_atom": 1, "magnetic_order": "none"}, "notes_on_the_results": {"notes": ["Another cut of this face gives 0.6 J/m².", "The remaining notes are on the crystal's structure and ground state.", "Learned potentials relaxed some other structures of this formula and put them higher, and DFT didn't calculate them, so one may still be lower."]}, "run_times": {"this_property": ["The learned potential PET-OMat, first guess at the structure, which DFT may not use (8 atoms): 9 s on 4 vCPUs (AMD EPYC).", "The learned potential PET-OMat, screening and relaxations of candidate slabs, 3 runs (at most 112 atoms): from 23 s (1 face) to 3.9 min (12 faces) on 16 vCPUs (AMD EPYC), summing to 6.5 min.", "r²SCAN relaxation in a fixed cell, 6 runs (cell with vacuum): from 87 s (24 atoms, 42 k-points, 4 steps) to 39 min (48 atoms, 32 k-points, 7 steps) on 16 vCPUs (AMD EPYC), summing to 63 min.", "r²SCAN single point, 10 runs: from 11 s (8 atoms, 1,404 k-points) to 5.3 min (48 atoms, 72 k-points, cell with vacuum) on 16 vCPUs, summing to 15 min.", "Together these used 22 vCPU-hours.", "These runs were for 6 cuts of its faces together."]}}